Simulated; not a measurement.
{"formula": "Li2CePmSe4", "space_group": "P2/m", "property": "refractive index and optical absorption", "method": {"name": "r²SCAN by independent particles, moved to HSE06's gap, without excitons, local fields, phonons or spin–orbit coupling", "program": "our DFT code", "known_error": "We have no test on magnets or with 4f electrons held in the core, and in our tests on 54 other crystals with direct gaps over 1.2 eV, it missed the refractive index measured below the gap by 3% on average."}, "notes": ["Spin–orbit coupling, which is left out, splits a partly filled f shell, and may change the gap and this spectrum markedly.", "The onsets share the error of HSE06's gap. We have no test on such magnets, and in our tests on 44 magnetic insulators of 3d metals HSE06 missed the measured gap by 0.7 eV on average.", "The remaining notes are on the crystal's structure and ground state.", "Pm is calculated as trivalent, with its 4f electrons held in the core, so their moment and levels are left out. Its PAW file is pslibrary's, regenerated with an added f projector that was set by agreement with VASP.", "r²SCAN leaves the 4f electron of trivalent Ce at the Fermi level, which can make an insulator a metal. A partly filled 4f shell has several states in r²SCAN, and a calculation can end in one that is up to 0.1 eV per atom above the lowest.", "Beside the open 4f shell of trivalent Ce, Eu or Yb, the gap in r²SCAN usually opens at the 4f levels, and was 4 to 8 times too narrow in our tests on five oxides.", "r²SCAN can choose the wrong magnetic order, or give one to a crystal that really has none."], "caution": "Some of these results are doubtful; see the notes after them.", "structure": {"cell": {"a": 6.956, "b": 4.21, "c": 7.294, "beta": 110.43}, "sites": [["Li", "1a", 0, 0, 0], ["Li", "1f", 0, 0.5, 0.5], ["Ce", "1e", 0.5, 0.5, 0], ["Pm", "1g", 0.5, 0, 0.5], ["Se", "2m", 0.2422, 0, 0.7443], ["Se", "2n", 0.2433, 0.5, 0.2507]], "relaxed_in": "r²SCAN", "starting_structure": "a calculated one from the Alexandria database"}, "values": {"refractive_index_at_long_wavelengths": 2.31, "electronic_permittivity": 5.34, "refractive_index_at_589_nm": 2.42, "refractive_index_at_589_nm_by_polarisation": {"perpendicular to the bc plane": 2.34, "along b": 2.45, "along c": 2.46}, "birefringence_at_long_wavelengths": 0.093, "birefringence_at_589_nm": 0.117, "abbe_number": null, "onset_of_direct_absorption_at_1_per_μm_eV": 2.62, "onset_above_band_gap_eV": 0.3, "onset_of_direct_absorption_at_10_per_μm_eV": 4.4, "direct_absorption_at_589_nm_per_μm": 0, "efficiency_of_an_ideal_solar_cell_0.5_μm_thick_by_direct_absorption_percent": 7.8}, "ground_state": {"method": "r²SCAN", "program": "our DFT code", "energy_above_hull_meV_per_atom": 0, "magnetic_order_without_the_4f_moments_of_Pm": "antiferromagnetic", "kind_of_order_is_decided_in_this_method": false}, "notes_on_the_results": {"notes": ["Every transition is moved up by 1.60 eV, which makes the least direct gap 2.34 eV, as in HSE06. That is also its band gap, to within 0.02 eV.", "The transition across r²SCAN's least direct gap is weak: its Kane energy 2|p|²/m is 0.01 eV, as a mean over polarisations. The first transition at that point whose mean Kane energy is 1 eV or more lies 2.12 eV higher.", "Some polarisation reaches 1 per μm at 2.57 eV, and at 4.15 eV all of them do, a spread of 1.59 eV. The first polarisation lies nearly perpendicular to the ab plane and the last nearly perpendicular to the bc plane, 81° apart. In between, the strongest absorption falls back to 0.37 per μm, at 3.50 eV.", "Up to 9 eV, the mean ε₂, smoothed by 0.1 eV, has peaks of 0.18 at 2.7 eV, 8.2 at 5.2 eV and 11 at 7.5 eV.", "The mean index rises by 0.0916 from 656 to 486 nm, for an Abbe number of 15.5, which doesn't count, since the crystal absorbs at or near those wavelengths.", "Sunlight (AM1.5G) offers 8.6 mA/cm² above the band gap of 2.32 eV, of which a film 500 nm thick on a mirror, with no reflection at its front, absorbs 4.2. With only the radiative loss of a perfect absorber with that gap, a film's efficiency would be 7.8%. That is as uncertain as the absorption near the edge.", "The shift exceeds the gap that it corrects, so the strength of the absorption near the edge is uncertain. Where that absorption is strong, the index is uncertain too, even at long wavelengths. In a magnet one shift for all transitions is crude, and those within an ion's own shell, which colour many such crystals, are missing. The 4f electrons of Pm are held in the core, so every transition from or to them is missing, and the real crystal can absorb light below these onsets. r²SCAN misplaces the f levels of Ce, so the transitions from or to them are unreliable.", "The remaining notes are on the crystal's structure and ground state.", "The magnetic order is undecided, since the lowest states are too close to rank with confidence.", "The gap depends on the order: in r²SCAN and on the same k-points, another state, with a net moment of 1.0 μB per formula unit, has a gap that is 0.07 eV narrower."]}, "run_times": {"this_property": ["Our DFT code, HSE06 single point with band energies (16 atoms, 20 k-points, bands at 6 k-points, spin-polarised): 13 min on 16 vCPUs (Intel Xeon).", "Our DFT code, r²SCAN single point with independent-particle optics, 2 runs (16 atoms, 120 k-points, spin-polarised): 66 s (1 k-point for the optics, 59 empty bands) and 20 min (107 empty bands, k·p interpolation between the k-points) on 16 vCPUs (Intel Xeon).", "Together these used 8.9 vCPU-hours."]}}